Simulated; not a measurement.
{"formula": "YOS", "space_group": "Cmce", "property": "band gap", "method": {"name": "HSE06, without phonons or spin–orbit coupling, but for the values that name the coupling", "program": "dft", "known_error": "In our tests on 150 semiconductors to which it gave 1 to 4 eV, HSE06 missed the measured gap by 0.3 eV on average, and was up to about 1 eV too narrow in ionic ones."}, "notes": ["HSE06's band edges were sought on its k-mesh, at points where the ground state's bands lie at or near their edges, and where its own levels pointed to a narrower gap. So a place that symmetry doesn't fix is usually taken from those bands, and is only rough.", "Coordinates of k are in the reciprocal axes of the conventional cell."], "values": {"band_gap_eV": 2.17, "gap_type": "indirect", "valence_top_at": "zone-boundary point k = (1, 0, 0)", "conduction_bottom_at": "near k = (1, 0.25, 0.27)", "least_direct_gap_eV": 3.08, "least_direct_gap_at": "near k = (1, 0.19, 0.19)", "band_gap_with_spin_orbit_eV": 2.17}, "structure": {"cell": {"a": 12.416, "b": 5.668, "c": 5.659}, "sites": [["Y", "8d", 0.1644, 0, 0], ["O", "8e", 0.25, 0.2421, 0.25], ["S", "8f", 0, 0.1301, 0.6307]], "relaxed_in": "r²SCAN", "starting_structure": "a calculated one from the Alexandria database"}, "ground_state": {"method": "r²SCAN", "program": "dft", "energy_above_hull_meV_per_atom": 38, "band_gap_eV": 1.53, "magnetic_order": "none"}, "notes_on_the_results": {"notes": ["Spin–orbit coupling doesn't change the gap in r²SCAN on this structure, and so is taken not to change HSE06's."]}, "run_times": {"this_property": ["HSE06 single point with band energies (12 atoms, 48 k-points, bands at 5 k-points): 28 s on 16 vCPUs (AMD EPYC).", "r²SCAN+SOC single point with band energies (12 atoms, 48 k-points, with a search for the band edges over many further k-points): 16 s on 16 vCPUs (AMD EPYC).", "Together these used 12 vCPU-minutes.", "Of these, the runs added for a study of the band edges with spin–orbit coupling (methods run: r²SCAN+SOC) used 4.3 vCPU-minutes.", "A calculation may also rest on runs that weren't added for it."]}}